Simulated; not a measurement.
{"formula": "RbCr2HfO8", "space_group": "C2/m", "property": "relaxed structure and formation energy", "method": {"name": "r²SCAN+U (U = 1 eV on Cr)", "program": "dft", "known_error": "On oxides and halides with a U in our tests, it missed measured formation enthalpies by 0.03 eV per atom and volumes by 1% on average. Its competing phases and elements may have used any of our builds. Put on one zero, their energies agreed within 0.13 meV per atom in nine of ten, but about one magnetic run in fifty ended in another state."}, "notes": ["A learned potential took the relaxation's first steps, and DFT finished it. No distortion of lower symmetry was looked for, except any that an order of spins or orbitals brings, so the crystal may be unstable against one.", "The values with spin–orbit coupling rest on a further run, with no atom moved and the spins started along c. All the others leave it out.", "The hull is built from a list of measured and predicted phases of these elements, in the same method. Most of those were relaxed by a learned potential and then loosely by DFT, which in a few left the potential's cell as it was.", "The energies of the metals with a U, and of O₂, F₂ and Cl₂, each have a shift that is fitted to measured formation enthalpies.", "The states at the Fermi level are averaged over about 0.1 eV.", "A label such as O1 counts that element's sites, in the structure's order.", "The formation energy is relative to bcc Rb, Cr's fitted energy, hcp Hf and O₂'s fitted energy.", "Our list of phases has no other structure of this formula, so none was compared.", "r²SCAN+U can choose the wrong magnetic order, or give one to a crystal that really has none."], "caution": "Some of these results are doubtful; see the notes after them.", "values": {"formation_energy_eV_per_atom": -2.332, "energy_above_hull_meV_per_atom": 67, "band_gap_eV": 0.0, "states_at_fermi_level_per_eV_per_atom": 0.24, "unenhanced_sommerfeld_coefficient_mJ_per_K2_per_mol_of_atoms": 0.57, "density_g_per_cm3": 3.91, "volume_Å3_per_atom": 17.53, "magnetic_order": "ferromagnetic", "kind_of_order_is_decided_in_this_method": false, "net_moment_μB_per_formula_unit": 1.0, "formation_energy_with_spin_orbit_eV_per_atom": -2.331, "band_gap_with_spin_orbit_eV": 0.0, "states_at_fermi_level_with_spin_orbit_per_eV_per_atom": 0.24, "dimensions_of_bonding": 3, "is_polar": false, "nearest_neighbours_Å": {"Cr–O": 1.6, "Hf–O": 2.05, "Rb–O": 2.99}, "neighbours": {"Rb": "10 O (4 at 2.99, 2 at 3.12 and 4 at 3.33 Å) [2 more O at 3.99 Å]", "Cr": "4 O (1 at 1.60, 1 at 1.68 and 2 at 1.69 Å) [CrO₄ tetrahedron]", "Hf": "6 O (2 at 2.05 and 4 at 2.07 Å) [HfO₆ octahedron]", "O1": "1 Cr at 1.68 Å and 1 Hf at 2.05 Å (Cr–O–Hf 162°)", "O2": "1 Cr at 1.60 Å and 3 Rb (1 at 3.12 and 2 at 3.33 Å)", "O3": "1 Cr at 1.69 Å, 1 Hf at 2.07 Å (Cr–O–Hf 145°) and 1 Rb at 2.99 Å"}, "shortest_distances_of_other_pairs_Å": {"Cr–Hf": 3.59, "Rb–Cr": 3.8}, "lowest_mixture_of_other_formulas": [{"formula": "RbCr3O8", "space_group": "C2/m", "share_of_atoms": 0.5, "formation_energy_eV_per_atom": -1.958, "structure_is_from": "the Materials Project"}, {"formula": "HfO2", "space_group": "P2_1/c", "share_of_atoms": 0.25, "formation_energy_eV_per_atom": -3.9, "structure_is_from": "the Materials Project"}, {"formula": "Rb2Cr2O7", "space_group": "C2/c", "share_of_atoms": 0.229, "formation_energy_eV_per_atom": -1.94, "structure_is_from": "the Materials Project"}, {"formula": "O2", "share_of_atoms": 0.021}], "energy_above_that_mixture_meV_per_atom": 67}, "structure": {"cell": {"a": 9.253, "b": 5.638, "c": 8.086, "beta": 93.91}, "sites": [["Rb", "2a", 0, 0, 0], ["Cr", "4i", 0.3631, 0, 0.7154], ["Hf", "2c", 0, 0, 0.5], ["O", "4i", 0.2129, 0, 0.587], ["O", "4i", 0.3215, 0, 0.904], ["O", "8j", 0.0409, 0.2539, 0.3241]], "relaxed_in": "r²SCAN+U (U = 1 eV on Cr)", "before_relaxation": {"source": "a calculated one from the Alexandria database", "space_group": "C2/m", "cell": {"a": 9.468, "b": 5.699, "c": 8.191, "beta": 91.92}, "sites": [["Rb", "2a", 0, 0, 0], ["Cr", "4i", 0.3549, 0, 0.714], ["Hf", "2c", 0, 0, 0.5], ["O", "4i", 0.2056, 0, 0.5932], ["O", "4i", 0.3223, 0, 0.9078], ["O", "8j", 0.0492, 0.2516, 0.3285]]}}, "notes_on_the_results": {"notes": ["Through its 4 O, Cr shares corners with 3 Hf. Through its 6 O, Hf shares corners with 6 Cr. That count leaves out Rb.", "The magnetic order is undecided, since the lowest states are too close to rank with confidence.", "Occupations of the d shells' natural orbitals, out of 1 for each spin, with U = 1 eV on Cr: Cr, majority 0.64, 0.52, 0.44, 0.42, 0.41 and minority 0.41, 0.40, 0.39, 0.35, 0.32.", "The electrons with a U may settle in several states, and this is the lowest that a search found in this cell.", "Its Fermi level lies about 0.4 eV above a gap of about 2.1 eV, with 1 electron between them for every 12 atoms.", "The crystal comes out as a metal with its U, which suits insulators: a U favours moments, and an order of charges or orbitals that would open a gap can be missed."]}, "run_times": {"relaxation_and_ground_state": ["The learned potential PET-OMat, first guess at the structure, which DFT may not use (12 atoms): 8 s on 4 vCPUs (Intel Xeon).", "r²SCAN+U single point, 5 runs (12 atoms): from 9 s (24 k-points, spin-polarised, light settings) to 30 s (48 k-points, spin-polarised) on 4 vCPUs (Intel Xeon), summing to 1.7 min.", "r²SCAN+U single point, 22 runs (spin-polarised): from 10 s (12 atoms, 120 k-points, light settings) to 2.1 min (24 atoms, 240 k-points) on 16 vCPUs (Intel Xeon), summing to 10 min.", "r²SCAN+U search for the lowest filling of the orbitals, 2 runs (12 atoms, 18 k-points, spin-polarised, light settings): 21 s to 7.0 min each on 4 vCPUs (Intel Xeon).", "r²SCAN+U relaxation, 2 runs (spin-polarised): 43 s (12 atoms, 180 k-points, 9 steps) and 66 s (24 atoms, 48 k-points, 6 steps) on 16 vCPUs (Intel Xeon).", "r²SCAN+U single point with band energies, 2 runs (12 atoms, 480 k-points, spin-polarised): 33 s (bands at 21 k-points) and 54 s (bands at 297 k-points) on 16 vCPUs (Intel Xeon).", "r²SCAN+U single point with density of states (12 atoms, 108 k-points, 864-point k-mesh for the density of states, spin-polarised): 22 s on 16 vCPUs (Intel Xeon).", "r²SCAN+U+SOC single point with density of states (12 atoms, 108 k-points, 864-point k-mesh for the density of states): 1.7 min on 16 vCPUs (Intel Xeon).", "Together these used 4.8 vCPU-hours."]}}